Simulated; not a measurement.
{"series": "Wet etching of SiF₃–CH(SiH₃)₂, with 3 further water molecules", "what_changes": "the etchant", "about": "These values are gathered from the members' own records, and the series may have further members that aren't given here. A pair of members is compared in the methods that have both. The methods disagree on it if two put it in opposite orders, each by more than any stated margin, and it's otherwise too close to tell if one is within that margin. Signs are counted likewise. A percentage is null where the mean size is within the margin. Agreement between methods doesn't show that they're right.", "quantities": [{"quantity": "the free-energy barrier at 25 °C, in kJ/mol, as the largest rise from the separate reactants, their complex or an intermediate", "methods_and_checks": ["Each cluster is a free molecule, whose name gives the bond that breaks after a dash, or as atoms 1 and 2 of its SMILES, and one step's rate isn't a film's etch rate. The functionals' values are def2-TZVPD single points by PySCF 2.15.1, in SMD water unless another continuum is named, on B3LYP-D4's structures, which a learned potential proposed, and with B3LYP-D4's vibrations. Any CCSD(T) is Psi4 1.11's DLPNO, with MP2's correction to the basis limit and ωB97M-V's solvation. The separate reactants are the cluster alone, and the etchant with its waters, each at 1 mol/L but for water, which is pure. Every method's barrier is along the path whose top is the lowest found by ωB97M-V, though it may start from a minimum beside that path, and every method's highest free energy is on that same path, which needn't be the lowest by the other methods. These calculations missed their check against measurements. ωB97M-V's barriers are 13 kJ/mol (17%) off on average for molecules in water, and order 49 of 53 clearly different pairs rightly, but its differences are about as far off as the measured ones are large. Against films' etch rates it's 27 kJ/mol (30%) off for Si, Ge and their compounds, and 44 (54%) too low for metals' oxides. It orders only 24 of 35 clear pairs of films rightly, and wrongly makes nitride faster than silica in dilute HF, and Ge slower than Si in H₂O₂.", {"for": ["OH⁻", "H₃O⁺ (hydrolysis)"], "about": "Water's own path also runs in such a bath, so a barrier above water's doesn't mean that this etchant slows the step."}, {"for": ["H₃O⁺ (hydrolysis)"], "about": "H₃O⁺ has to stay beside the bond, and one of its own few waters attacks, so its barrier is probably higher than in a bath. "}], "members": [{"member": "water", "note": "Associative. Its record lists a doubt.", "ωB97M-V": 143.6, "PBE0-D3(BJ)": 142.5, "r²SCAN-D4": 127.5, "LC-ωPBE-D3(BJ)": 144.2, "ωB97M-V in C-PCM": 154.0}, {"member": "OH⁻", "note": "Associative.", "ωB97M-V": 125.8, "PBE0-D3(BJ)": 121.3, "r²SCAN-D4": 112.9, "LC-ωPBE-D3(BJ)": 137.9, "CCSD(T)": 125.0, "ωB97M-V in C-PCM": 119.4}, {"member": "H₃O⁺ (hydrolysis)", "note": "Associative.", "PBE0-D3(BJ)": 186.7, "r²SCAN-D4": 173.7, "LC-ωPBE-D3(BJ)": 186.1, "ωB97M-V in C-PCM": 197.4}, {"member": "HF", "note": "Associative.", "ωB97M-V": 148.4, "PBE0-D3(BJ)": 148.3, "r²SCAN-D4": 135.8, "LC-ωPBE-D3(BJ)": 148.8, "CCSD(T)": 161.9, "ωB97M-V in C-PCM": 155.8}, {"member": "F⁻", "note": "Associative.", "ωB97M-V": 117.6, "PBE0-D3(BJ)": 110.4, "r²SCAN-D4": 102.7, "LC-ωPBE-D3(BJ)": 120.7, "CCSD(T)": 124.7, "ωB97M-V in C-PCM": 115.8}, {"member": "HF₂⁻", "note": "Associative.", "ωB97M-V": 103.0, "PBE0-D3(BJ)": 108.7, "r²SCAN-D4": 90.5, "LC-ωPBE-D3(BJ)": 116.2, "ωB97M-V in C-PCM": 108.1}]}, {"quantity": "the path's highest free energy above the separate reactants at 25 °C, in kJ/mol", "methods_and_checks": ["Each cluster is a free molecule, whose name gives the bond that breaks after a dash, or as atoms 1 and 2 of its SMILES, and one step's rate isn't a film's etch rate. The functionals' values are def2-TZVPD single points by PySCF 2.15.1, in SMD water unless another continuum is named, on B3LYP-D4's structures, which a learned potential proposed, and with B3LYP-D4's vibrations. Any CCSD(T) is Psi4 1.11's DLPNO, with MP2's correction to the basis limit and ωB97M-V's solvation. The separate reactants are the cluster alone, and the etchant with its waters, each at 1 mol/L but for water, which is pure. Every method's barrier is along the path whose top is the lowest found by ωB97M-V, though it may start from a minimum beside that path, and every method's highest free energy is on that same path, which needn't be the lowest by the other methods. These calculations missed their check against measurements. ωB97M-V's barriers are 13 kJ/mol (17%) off on average for molecules in water, and order 49 of 53 clearly different pairs rightly, but its differences are about as far off as the measured ones are large. Against films' etch rates it's 27 kJ/mol (30%) off for Si, Ge and their compounds, and 44 (54%) too low for metals' oxides. It orders only 24 of 35 clear pairs of films rightly, and wrongly makes nitride faster than silica in dilute HF, and Ge slower than Si in H₂O₂.", {"for": ["OH⁻", "H₃O⁺ (hydrolysis)"], "about": "Water's own path also runs in such a bath, so a barrier above water's doesn't mean that this etchant slows the step."}, {"for": ["H₃O⁺ (hydrolysis)"], "about": "H₃O⁺ has to stay beside the bond, and one of its own few waters attacks, so its barrier is probably higher than in a bath. "}], "members": [{"member": "water", "ωB97M-V": 143.6, "PBE0-D3(BJ)": 142.5, "r²SCAN-D4": 127.5, "LC-ωPBE-D3(BJ)": 144.2, "ωB97M-V in C-PCM": 154.0}, {"member": "OH⁻", "ωB97M-V": 60.4, "PBE0-D3(BJ)": 66.5, "r²SCAN-D4": 53.9, "LC-ωPBE-D3(BJ)": 76.5, "CCSD(T)": 66.4, "ωB97M-V in C-PCM": 51.3}, {"member": "H₃O⁺ (hydrolysis)", "PBE0-D3(BJ)": 186.7, "r²SCAN-D4": 173.7, "LC-ωPBE-D3(BJ)": 186.1, "ωB97M-V in C-PCM": 197.4}, {"member": "HF", "ωB97M-V": 148.4, "PBE0-D3(BJ)": 148.3, "r²SCAN-D4": 135.8, "LC-ωPBE-D3(BJ)": 148.8, "CCSD(T)": 161.9, "ωB97M-V in C-PCM": 155.8}, {"member": "F⁻", "ωB97M-V": 99.7, "PBE0-D3(BJ)": 102.5, "r²SCAN-D4": 85.3, "LC-ωPBE-D3(BJ)": 111.7, "CCSD(T)": 111.4, "ωB97M-V in C-PCM": 94.4}, {"member": "HF₂⁻", "ωB97M-V": 102.0, "PBE0-D3(BJ)": 108.7, "r²SCAN-D4": 84.3, "LC-ωPBE-D3(BJ)": 116.2, "ωB97M-V in C-PCM": 106.7}]}, {"quantity": "the free energy of the whole reaction with the neutral reagent, between separate molecules with no explicit water at 25 °C, in kJ/mol", "methods_and_checks": ["Each cluster is a free molecule, whose name gives the bond that breaks after a dash, or as atoms 1 and 2 of its SMILES, and one step's rate isn't a film's etch rate. The functionals' values are def2-TZVPD single points by PySCF 2.15.1, in SMD water unless another continuum is named, on B3LYP-D4's structures, which a learned potential proposed, and with B3LYP-D4's vibrations. Any CCSD(T) is Psi4 1.11's DLPNO, with MP2's correction to the basis limit and ωB97M-V's solvation. The separate reactants are the cluster alone, and the etchant with its waters, each at 1 mol/L but for water, which is pure.", "Against eight measured equilibria, ωB97M-V's net reactions are 28 kJ/mol (109%) too favourable for the four in which HF replaces a borate's OH, and 6 (47%) off on average for the rest.", {"for": ["HF"], "about": "Against the NBS tables (Wagman et al., J. Phys. Chem. Ref. Data 11, Suppl. 2, 1982), ωB97M-V in SMD hydrates a lone HF 14 kJ/mol (43%) too weakly, and a water 4 kJ/mol (16%) too strongly, which by itself makes the side with HF too high."}], "members": [{"member": "water", "ωB97M-V": -83.0, "PBE0-D3(BJ)": -77.7, "r²SCAN-D4": -87.9, "LC-ωPBE-D3(BJ)": -75.1, "CCSD(T)": -85.4, "ωB97M-V in C-PCM": -87.7}, {"member": "HF", "ωB97M-V": -94.7, "PBE0-D3(BJ)": -88.4, "r²SCAN-D4": -102.7, "LC-ωPBE-D3(BJ)": -84.6, "CCSD(T)": -99.7, "ωB97M-V in C-PCM": -97.0}], "agreement": {"margin": 4.0, "all methods": {"on_each_member's_sign": {"agree": 2, "disagree": 0}, "on_each_pair's_order": {"agree": 1, "disagree": 0}}, "PBE0-D3(BJ) against ωB97M-V": {"on_each_member's_sign": {"agree": 2, "disagree": 0}, "on_each_pair's_order": {"agree": 1, "disagree": 0}, "mean_difference": 5.8, "mean_absolute_difference_as_percent_of_the_mean_size": 6.5, "mean_absolute_difference_in_changes_between_members_as_percent_of_their_mean_size": 8.5}, "r²SCAN-D4 against ωB97M-V": {"on_each_member's_sign": {"agree": 2, "disagree": 0}, "on_each_pair's_order": {"agree": 1, "disagree": 0}, "mean_difference": -6.45, "mean_absolute_difference_as_percent_of_the_mean_size": 7.3, "mean_absolute_difference_in_changes_between_members_as_percent_of_their_mean_size": 26.5}, "LC-ωPBE-D3(BJ) against ωB97M-V": {"on_each_member's_sign": {"agree": 2, "disagree": 0}, "on_each_pair's_order": {"agree": 1, "disagree": 0}, "mean_difference": 9.0, "mean_absolute_difference_as_percent_of_the_mean_size": 10.1, "mean_absolute_difference_in_changes_between_members_as_percent_of_their_mean_size": 18.8}, "CCSD(T) against ωB97M-V": {"on_each_member's_sign": {"agree": 2, "disagree": 0}, "on_each_pair's_order": {"agree": 1, "disagree": 0}, "mean_difference": -3.7, "mean_absolute_difference_as_percent_of_the_mean_size": 4.2, "mean_absolute_difference_in_changes_between_members_as_percent_of_their_mean_size": 22.2}, "ωB97M-V in C-PCM against ωB97M-V": {"on_each_member's_sign": {"agree": 2, "disagree": 0}, "on_each_pair's_order": {"agree": 1, "disagree": 0}, "mean_difference": -3.5, "mean_absolute_difference_as_percent_of_the_mean_size": 3.9, "mean_absolute_difference_in_changes_between_members_as_percent_of_their_mean_size": 20.5}}}]}